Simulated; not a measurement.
{"film": "amorphous In–Ga–Zn oxide (In:Ga:Zn = 3:1:1)", "defect": "one N in place of an O", "series": "N atoms in place of O in amorphous In–Ga–Zn oxide (In:Ga:Zn = 3:1:1), from site to site", "method": "Plane-wave PAW DFT in our DFT code, at the one k-point (¼, ¼, ¼) and at the film's own fixed lattice. r²SCAN found the structures, with the middle of a smooth cutoff at 330 eV in the searches and then at 540 eV. HSE06, DD-PBE0 and HISS are single points at those structures, at 510 eV. DD-PBE0 has 1/ε∞ = 0.26 of exact exchange, by the film's calculated ε∞, and HISS is a double range-separated hybrid. An even number of electrons was relaxed without spin, and then tested for a lower magnetic state in r²SCAN, but not in the hybrids. \"HSE06, relaxed\" is no single point, but has each structure converged again in HSE06. At each charge DFT relaxed starting structures about the site. Where a first round of those gave a form of the wanted sort, with an even number of electrons, a learned potential proposed more. The lowest form of that sort was taken, which needn't be the lowest in the cell. Where hops were searched, it then settled, step by step, into any lower minimum that it reaches with its charge kept, either over less than 0.2 eV or, if that minimum is no hop away, by a way no higher than its lowest hop. The film wasn't annealed about it. At −1 it's the ion N³⁻ at the chosen O's site, or within 2.5 Å of it. At 0 that N has one hole, and at +1 it's bonded to a neighbouring O, wherever the two then lie. A lone N with two holes, or one that is bonded to several O, wasn't searched. A single hole counts as trapped if two atoms have at least 0.45 of its spin in r²SCAN, by Hirshfeld's moments. r²SCAN tends to spread a hole, and to distort the film too little about it. It may find none where a hybrid would, and the hybrids' single points may bind one too weakly. That, or a missed form, would make the correlation energy U too low. A formation energy has the Fermi level at the same method's conduction edge, counts N from ½N₂ and O from ½O₂ at rest, and has Kumagai and Oba's correction for a charge's images. A level (q/q′) is the Fermi level at which those charges' lowest forms tie. Unless they say otherwise, levels are counted from the same method's conduction edge in the perfect cell, with its atoms at rest, so a positive one is in the band. The valence edge is that cell's highest filled level, and a level under it means that the holes would rather be in the band. Two charges' forms may lie at different places, and what is calculated from both then includes the energy of that move. The edges are from a 2×2×2 mesh through Γ. Electrons that spread over more than a quarter of the atoms are the band's, and give no value. Atoms' charges and spins, lengths and harmonic wavenumbers are r²SCAN's, the last with all but the defect's own atoms held. A free energy adds the ideal gases, those atoms' modes and an O₂'s spin states, less the chosen O's three modes for each O of the film that those atoms include or replace, and no other change in the film's vibrations or edges. To see whether the glass itself had relaxed, each of r²SCAN's forms was undone and relaxed, which can miss a gain. A form one hop away wasn't, and may include one. It's the end of a hop that was recorded, and others may end lower. In, Ga and Zn count as bonded to O, F or N within 2.65, 2.35 and 2.5 Å, and to Cl within 0.35 more. Two anions are bonded within 2.1 Å, or 2.3 with Cl. A metal's count of O leaves out an added O₂. Its bond to O is broken or made if it passes that length by 0.15 Å on both sides. Coordinates are in Å from the middle of the defect's anions, or from the O that has most of a lone hole, as are a form's distances to the chosen site and to other forms. The film's change leaves out any atom that is added or taken out, with its bonds.", "film's_making": "The film is modelled by 8 cubic, periodic and stoichiometric cells of 168 atoms, with no surface and no hydrogen of their own. A learned potential cooled each from a melt, at 10 K/ps from 1,900 to 700 K, at no pressure. r²SCAN relaxed the cells to zero pressure, though a cube keeps a shear stress of about 1 GPa, and aged them: it put a vacancy (neutral, and +2) or a proton at each O, or a hydride beside each metal atom, relaxed, undid that and relaxed again, and kept any form that was over 0.04 eV lower with no O–O or metal–metal bond. A wider search can still find lower ones. A sputtered or ALD film isn't made so, and its structure may differ.", "known_errors": "At 30 sites of ten such defects in three compositions, r²SCAN's search was repeated with up to twice the starts and other random shakes. Of their 55 forms, 51 kept their energy within 0.05 eV. The other four differed by 0.3 to 0.5 eV (20 to 35% of r²SCAN's mean gap), two each way, so a search can miss a lower form. In cells four times as large, relaxed again in r²SCAN at the lower cutoff and with no new search, 55 formation energies moved by 0.13 eV, and 39 levels by 0.12 (root mean squares; both about 9% of that gap). Those of charged added O, of two holes and of two trapped electrons moved by up to 0.5. At the same structures, 16 r²SCAN levels differed in VASP by 0.04 eV, and 47 formation energies by 0.08 (root mean squares; 3 and 6% of that gap). From each method's conduction edge, 27 two-electron levels of added O, and of N, F or Cl in an O's place, lay on average 0.60 eV higher in r²SCAN than in the RPA with G₀W₀'s edge, and 0.42 higher in HSE06 (20 and 14% of G₀W₀'s gap). DD-PBE0's and HISS's differed from the RPA's by 2 and 4% of it (root mean squares).", "lab_check": "No energy or level of this defect in an amorphous film was compared with a measurement, so those and their trends with composition are unchecked. In crystals, the enthalpies of making Zn₃N₂, GaN and InN from their metals' oxides and N₂, with O₂ given off, were compared with measured ones, at 298 K and with r²SCAN's harmonic modes. HSE06's were 8% too low (0.39 eV for each N; a root mean square), which misses our bar of 0.2 eV, DD-PBE0's 8%, r²SCAN's 6% and HISS's 3%. HSE06's changes between metals were off by 22% of the measured changes, within our bar of 50%. In crystalline ZnO, the (0/−1) level's depth under the conduction edge was compared with a measured optical threshold. HSE06's was 45% too shallow (0.95 eV), which misses our bar of 0.3 eV, r²SCAN's 72%, DD-PBE0's 30% and HISS's 27%, though a threshold can overstate a level's depth. There HSE06 puts most of the neutral form's hole on N, as is observed. The level's change between oxides is unchecked. HSE06's gap of amorphous InGaZnO₄ is 21% under measured ones, and DD-PBE0's and HISS's are 8 to 9% over.", "cell": {"atoms": "In42 Ga14 Zn14 O98", "side_Å": 13.04, "film's_density_g/cm³": 6.27}, "site": "cell 6, site 84 (In4), an O that was chosen at random, apart from its cell's others", "that_O_in_the_perfect_film": {"its_metals_(and_how_many_O_each_has)": "In at 2.10 Å (5 O), In at 2.18 Å (6 O), In at 2.23 Å (5 O), In at 2.40 Å (6 O)", "Bader_charge_e": -1.29, "electron's_potential_energy_over_the_mean_at_O_eV": -0.18, "atoms_within_3.5_Å_of_it_xyz": "O 0.00 0.00 0.00; In -0.09 -0.99 1.85; In -1.66 1.29 -0.59; In 1.64 1.21 -0.89; In -0.14 -1.58 -1.79; O -1.33 0.15 -2.36; O 0.05 2.48 -1.47; O 1.42 -0.07 -2.54; O 1.37 -2.54 -0.71; O -1.82 0.29 2.53; O 1.99 -0.88 2.38; O -1.80 -2.21 1.63; O 2.83 1.70 0.65; O -1.54 2.96 0.83"}, "cell's_gap_eV": {"r²SCAN": 1.22, "HSE06": 2.29, "DD-PBE0": 3.08, "HISS": 3.23, "HSE06, relaxed": 2.36}, "calculated_static_permittivity_in_the_correction": 13.9, "charges": [{"charge": "+1", "starting_structures": "33, of which 3 shared their charge with a band, or had no bond to hold it", "it_is": "N bonded to an O", "bonds": ["O–N at 1.590 Å"], "its_anions": [{"atom": "O", "its_metals_(and_how_many_O_each_has)": "Zn at 2.02 Å (4 O), In at 2.17 Å (5 O)", "Bader_charge_e": -0.89}, {"atom": "N", "its_metals_(and_how_many_O_each_has)": "In at 2.14 Å (4 O), In at 2.20 Å (4 O), In at 2.22 Å (5 O)", "Bader_charge_e": -0.93}], "from_the_chosen_site_Å": 1.65, "film's_change": {"furthest_move": "O by 0.86 Å", "move_over_0.5_Å": "2 O", "bonds_broken": "1 Ga–O", "bonds_made": "1 Ga–O"}, "atoms_within_3.5_Å_xyz": "O 0.38 -0.66 -0.21; N -0.38 0.66 0.21; In -1.20 -0.24 -1.65; In -1.02 0.26 2.21; In 0.78 2.35 -0.58; Zn 2.36 -0.76 -0.61; O 0.42 1.26 -2.39; O 1.09 0.41 2.85; O -2.32 1.54 -2.02; O -3.07 -1.20 -1.08", "its_own_atoms'_wavenumbers_cm⁻¹": [698, 610, 414, 365, 296, 214], "highest_filled_Kohn–Sham_level,_where_it's_over_the_valence_edge_and_lies_at_the_defect,_from_the_conduction_edge_eV": {"r²SCAN": -0.93, "HSE06": -1.88, "DD-PBE0": -2.66, "HISS": -2.77, "HSE06, relaxed": -1.8}, "formation_energy_eV": {"r²SCAN": 5.92, "HSE06": 6.03, "DD-PBE0": 6.4, "HISS": 6.77, "HSE06, relaxed": 6.05}, "of_which_the_images'_correction_in_r²SCAN_eV": 0.1, "to_add_for_a_free_energy_eV": {"against": "1 bar of N₂ and 0.2 bar of O₂", "100 °C": -0.08}}, {"charge": "0", "starting_structures": "8, of which 1 shared their charge with a band, or had no bond to hold it", "its_anions": [{"atom": "N", "its_metals_(and_how_many_O_each_has)": "In at 2.12 Å (4 O), In at 2.17 Å (5 O), In at 2.20 Å (4 O)", "Bader_charge_e": -1.12, "spin": 0.78}], "atoms_with_at_least_0.1_of_the_hole's_spin": [{"atom": "N", "its_metals_(and_how_many_O_each_has)": "In at 2.12 Å (4 O), In at 2.17 Å (5 O), In at 2.20 Å (4 O)", "Bader_charge_e": -1.12, "spin": 0.78, "is_the_defect's_own_atom": true}], "from_the_chosen_site_Å": 0.29, "film's_change": {"furthest_move": "O by 0.75 Å", "move_over_0.5_Å": "1 O"}, "atoms_within_3.5_Å_xyz": "N 0.00 0.00 0.00; In -0.15 -1.25 1.71; In -1.73 1.09 -0.75; In 1.61 1.04 -1.09; O -1.32 -0.11 -2.50; In -0.17 -1.88 -2.11; O 0.00 2.32 -1.74; O -1.92 0.07 2.39; O 1.36 -0.29 -2.73; O 1.27 -2.72 -0.87; O 1.94 -1.17 2.28; O 2.88 1.49 0.43; O -1.59 2.79 0.64; O 0.41 1.96 2.73; O -1.87 -2.45 1.47", "formation_energy_eV": {"r²SCAN": 4.79, "HSE06": 4.85, "DD-PBE0": 4.86, "HISS": 4.99}}, {"charge": "−1", "starting_structures": "25", "it_is": "a nitride ion", "its_anions": [{"atom": "N", "its_metals_(and_how_many_O_each_has)": "In at 2.07 Å (4 O), In at 2.17 Å (5 O), In at 2.17 Å (4 O), In at 2.23 Å (5 O)", "Bader_charge_e": -1.51}], "from_the_chosen_site_Å": 0.09, "film's_change": {"furthest_move": "O by 0.39 Å", "bonds_broken": "1 Ga–O"}, "atoms_within_3.5_Å_xyz": "N 0.00 0.00 0.00; In -0.12 -0.86 1.88; In -1.63 1.32 -0.54; In 1.61 1.21 -0.81; In -0.13 -1.48 -1.66; O -1.36 0.25 -2.38; O 1.43 0.01 -2.57; O 0.07 2.59 -1.46; O 1.44 -2.62 -0.77; O -1.88 0.39 2.61; O 2.02 -0.75 2.45; O -1.88 -2.15 1.75; O -2.08 -2.45 -1.26; O 2.87 1.85 0.66", "its_own_atoms'_wavenumbers_cm⁻¹": [683, 495, 445], "highest_filled_Kohn–Sham_level,_where_it's_over_the_valence_edge_and_lies_at_the_defect,_from_the_conduction_edge_eV": {"r²SCAN": -0.89, "HSE06": -1.78, "DD-PBE0": -2.56, "HISS": -2.59, "HSE06, relaxed": -1.87}, "formation_energy_eV": {"r²SCAN": 4.11, "HSE06": 3.83, "DD-PBE0": 3.5, "HISS": 3.59, "HSE06, relaxed": 3.77}, "of_which_the_images'_correction_in_r²SCAN_eV": 0.11, "to_add_for_a_free_energy_eV": {"against": "1 bar of N₂ and 0.2 bar of O₂", "100 °C": -0.04}}], "between_the_charges'_forms_in_r²SCAN_Å": {"+1 and 0": 1.8, "+1 and −1": 1.6, "0 and −1": 0.4}, "levels_from_the_conduction_edge_eV": {"(+1/−1)": {"r²SCAN": -0.91, "HSE06": -1.1, "DD-PBE0": -1.45, "HISS": -1.59, "HSE06, relaxed": -1.14}, "(+1/0)": {"r²SCAN": -1.13, "HSE06": -1.18, "DD-PBE0": -1.54, "HISS": -1.78}, "(0/−1)": {"r²SCAN": -0.68, "HSE06": -1.02, "DD-PBE0": -1.36, "HISS": -1.4}}, "those_levels_over_the_valence_edge_eV": {"(+1/−1)": {"r²SCAN": 0.32, "HSE06": 1.19, "DD-PBE0": 1.63, "HISS": 1.64, "HSE06, relaxed": 1.22}, "(+1/0)": {"r²SCAN": 0.09, "HSE06": 1.11, "DD-PBE0": 1.54, "HISS": 1.45}, "(0/−1)": {"r²SCAN": 0.55, "HSE06": 1.27, "DD-PBE0": 1.72, "HISS": 1.82}}, "correlation_energy_U,_the_second_electron's_level_less_the_first's_eV": {"r²SCAN": 0.46, "HSE06": 0.16, "DD-PBE0": 0.19, "HISS": 0.38}, "stablest_of_these_charges_at_the_conduction_edge,_before_any_hop": {"r²SCAN": "−1", "HSE06": "−1", "DD-PBE0": "−1", "HISS": "−1", "HSE06, relaxed": "−1"}, "those_methods_agree_on_it": true, "formation_energy_of_this_site's_bare_vacancy,_before_any_settling_elsewhere,_by_charge_eV": {"+2": {"r²SCAN": 3.08, "HSE06": 3.23, "DD-PBE0": 3.94, "HISS": 4.36, "HSE06, relaxed": 3.31}, "0": {"r²SCAN": 3.95, "HSE06": 3.7, "DD-PBE0": 3.74, "HISS": 4.18, "HSE06, relaxed": 3.68}}, "energy_of_filling_it_from_½N₂,_with_electrons_at_the_conduction_edge_eV": {"from charge 0 to −1": {"r²SCAN": 0.16, "HSE06": 0.13, "DD-PBE0": -0.23, "HISS": -0.58, "HSE06, relaxed": 0.08}, "from charge +2 to −1": {"r²SCAN": 1.03, "HSE06": 0.6, "DD-PBE0": -0.44, "HISS": -0.77, "HSE06, relaxed": 0.46}}, "repeats": [{"method": "Exact exchange with RPA correlation in our DFT code, on r²SCAN's orbitals, with a screening cutoff of 200 eV and at the same k-point and structures. The program warns of so coarse a mesh, but in one InGaZnO₄ cell a 2×2×2 one moved a level and two barriers of vacancies or H by under 0.01 eV (about 1% of a barrier). The gap and the edge are G₀W₀'s, on r²SCAN, with a 2×2×2 mesh and a screening cutoff of 100 eV, and the images' correction is r²SCAN's.", "cell's_gap_eV": 2.58, "level_(+1/−1)_from_the_conduction_edge_eV": -1.46}], "notes": ["At charge 0, relaxing in HSE06 led to another structure, with a move of 0.7 Å, so that has no value."], "note_on_the_runs": "A run of rough relaxations has up to four, with the time of all and the steps of the longest.", "run_times": ["rough r²SCAN relaxations of a search, in our DFT code, 27 runs (168 atoms): 99 to 1,065 s each on 4 vCPUs (AMD EPYC, Intel Xeon).", "relaxations with a learned potential, and not DFT, 2 runs (168 atoms): 6 s each on one shared H100.", "r²SCAN relaxation and single point, in our DFT code, 6 runs (168 atoms): 211 to 363 s each on 8 vCPUs (AMD EPYC).", "single points in HSE06, DD-PBE0, HISS, with the search for lower states, in our DFT code, 3 runs (168 atoms): 40 to 99 s each on one H100.", "HSE06 relaxation and single point, in our DFT code, 3 runs (168 atoms): 24 to 48 s each on one H100.", "r²SCAN force constants by finite differences, in our DFT code, 3 runs (168 atoms): 233 to 561 s each on 8 vCPUs (AMD EPYC, Intel Xeon).", "the molecule N₂ in each method, with its modes, in our DFT code (2 atoms): 130 s on 8 vCPUs (AMD EPYC).", "the molecule O₂ in each method, in our DFT code (2 atoms): 46 s on one H200.", "single point with r²SCAN, then GW, in our DFT code (168 atoms): 46 s on one H200.", "single point with r²SCAN, then the RPA, in our DFT code, 2 runs (168 atoms): 99 to 100 s each on one H100.", "rough r²SCAN relaxations of a search, in our DFT code (168 atoms): 49 s on 8 vCPUs (AMD EPYC).", "single points in HSE06, DD-PBE0, HISS, with the search for lower states, in our DFT code (168 atoms): 42 s on one H200.", "HSE06 relaxation and single point, in our DFT code (168 atoms): 29 s on one H200.", "single points in r²SCAN, HSE06, DD-PBE0, HISS, with the search for lower states, in our DFT code (168 atoms): 120 s on one H200.", "single points in HSE06, with the search for lower states, in our DFT code (168 atoms): 41 s on one H200."]}